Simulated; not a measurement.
{"formula": "BaCaCoN2", "space_group": "C2/m", "property": "refractive index and optical absorption", "method": {"name": "r²SCAN by independent particles, moved to HSE06's gap, without excitons, local fields, phonons or spin–orbit coupling", "program": "dft", "known_error": "We have no test on magnets, and in our tests on 54 other crystals with direct gaps over 1.2 eV, it missed the refractive index measured below the gap by 3% on average."}, "notes": ["HSE06 can open a false gap in a magnetic chalcogenide, pnictide or intermetallic compound of V, Cr, Fe, Co or Ni that is really a metal, or make a real gap far too wide: in one of our tests three times the measured one.", "The onsets share the error of HSE06's gap. In our tests on 44 magnetic insulators of 3d metals, HSE06 missed the measured gap, mostly an edge of absorption, by 0.7 eV on average, and was usually too wide.", "Coordinates of k are in the reciprocal axes of the conventional cell.", "The remaining notes are on the crystal's structure and ground state.", "r²SCAN can choose the wrong magnetic order, or give one to a crystal that really has none."], "caution": "Some of these results are doubtful; see the notes after them.", "structure": {"cell": {"a": 12.261, "b": 4.959, "c": 8.224, "beta": 130.26}, "sites": [["Ba", "4i", 0.0839, 0, 0.3607], ["Ca", "4i", 0.3094, 0, 0.1632], ["Co", "4i", 0.3733, 0, 0.8794], ["N", "4i", 0.1929, 0, 0.7877], ["N", "4i", 0.4878, 0, 0.8111]], "relaxed_in": "r²SCAN", "starting_structure": "a calculated one, made by putting other elements into a structure from the Materials Project or the Crystallography Open Database and relaxing it with the learned potential PET-OMat"}, "values": {"refractive_index_at_long_wavelengths": 2.71, "electronic_permittivity": 7.36, "refractive_index_at_589_nm": 3.44, "refractive_index_at_589_nm_by_polarisation": {"along b": 2.99, "at 13° from c": 3.35, "at 53° from a": 3.93}, "birefringence_at_long_wavelengths": 0.486, "birefringence_at_589_nm": 0.94, "abbe_number": null, "onset_of_direct_absorption_at_1_per_μm_eV": 1.62, "onset_above_band_gap_eV": 0.01, "onset_of_direct_absorption_at_10_per_μm_eV": 2.03, "direct_absorption_at_589_nm_per_μm": 13, "efficiency_of_an_ideal_solar_cell_0.5_μm_thick_by_direct_absorption_percent": 29.5}, "ground_state": {"method": "r²SCAN", "program": "dft", "energy_above_hull_meV_per_atom": 55, "magnetic_order": "antiferromagnetic"}, "notes_on_the_results": {"notes": ["Every transition is moved up by 1.05 eV, which makes the least direct gap 1.62 eV, as in HSE06. That is also its band gap, to within 0.02 eV.", "The transition across r²SCAN's least direct gap, at a point near k = (0, 0.27, 0.5), is weak: its Kane energy 2|p|²/m is 0.05 eV, as a mean over polarisations. No transition at that point up to 3.0 eV higher has a mean Kane energy of 1 eV.", "Some polarisation reaches 1 per μm at 1.62 eV, and at 1.82 eV all of them do, a spread of 0.20 eV. The first polarisation lies along a and the last perpendicular to the ab plane, 86° apart.", "Up to 9 eV, the mean ε₂, smoothed by 0.1 eV, has peaks of 6.4 at 2.3 eV, 7.9 at 4.0 eV and 6.5 at 4.9 eV.", "Light of 589 nm lies above the direct gap, so the index there is the real part of a complex one, which we haven't tested and which can change fast with the wavelength. The mean index doesn't rise from 656 nm to 486, where it is 3.23 and 2.84, so it has no Abbe number.", "Sunlight (AM1.5G) offers 25.2 mA/cm² above the band gap of 1.61 eV, of which a film 500 nm thick on a mirror, with no reflection at its front, absorbs 24.5. With only the radiative loss of a perfect absorber with that gap, a film's efficiency would be 29.5%. That is as uncertain as the absorption near the edge.", "The shift exceeds the gap that it corrects, so the strength of the absorption near the edge is uncertain. Where that absorption is strong, the index is uncertain too, even at long wavelengths. In a magnet one shift for all transitions is crude, and those within an ion's own shell, which colour many such crystals, are missing.", "The remaining notes are on the crystal's structure and ground state.", "Without a U, the gap in r²SCAN of a compound with moments on an open d shell can be several times too narrow."]}, "run_times": {"this_property": ["HSE06 single point with band energies (10 atoms, 45 k-points, bands at 7 k-points, spin-polarised): 1.9 min on 16 vCPUs (Intel Xeon).", "r²SCAN single point with independent-particle optics (10 atoms, 240 k-points, 115 bands, k·p interpolation between the k-points, spin-polarised): 86 s on 16 vCPUs (AMD EPYC).", "r²SCAN single point with independent-particle optics (10 atoms, 240 k-points, 1 k-point for the optics, 45 empty bands, spin-polarised): 51 s on 16 vCPUs (AMD EPYC).", "Together these used 67 vCPU-minutes."]}}